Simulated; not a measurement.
{"formula": "MnPS4", "space_group": "C2/m", "property": "relaxed structure and formation energy", "method": {"name": "r²SCAN+rVV10", "program": "dft", "known_error": "On layered crystals in our tests, it missed measured formation enthalpies by 0.08 eV per atom and volumes by 1.9% on average. Its competing phases and elements may have used any of our builds. Put on one zero, their energies agreed within 0.13 meV per atom in nine of ten, but about one magnetic run in fifty ended in another state."}, "notes": ["A learned potential took the relaxation's first steps, and DFT finished it. No distortion of lower symmetry was looked for, except any that an order of spins or orbitals brings, so the crystal may be unstable against one.", "The hull is built from a list of measured and predicted phases of these elements, in the same method. Most of those were relaxed by a learned potential and then loosely by DFT, which in a few left the potential's cell as it was.", "In our tests the cohesive energies of 22 transition metals missed by 0.4 eV per atom on average, and a compound carries its elements' errors in proportion.", "The states at the Fermi level are averaged over about 0.1 eV.", "A label such as S1 counts that element's sites, in the structure's order.", "Without a U, r²SCAN+rVV10 can turn an insulating sulfide or selenide with moments into a metal, as r²SCAN did GaV₄S₈ in our tests, though most such metals had no gap in HSE06 either.", "r²SCAN+rVV10 can give a metal moments that are too large, or that the real one lacks, and can choose the wrong order."], "structure": {"cell": {"a": 12.614, "b": 3.287, "c": 5.768, "beta": 116.07}, "sites": [["Mn", "2a", 0, 0, 0], ["P", "2d", 0, 0.5, 0.5], ["S", "4i", 0.1142, 0, 0.7813], ["S", "4i", 0.3881, 0, 0.7165]], "relaxed_in": "r²SCAN+rVV10", "before_relaxation": {"source": "a calculated one from the Alexandria database", "space_group": "C2/m", "cell": {"a": 13.94, "b": 3.289, "c": 5.793, "beta": 113.41}, "sites": [["Mn", "2a", 0, 0, 0], ["P", "2d", 0, 0.5, 0.5], ["S", "4i", 0.1009, 0, 0.7691], ["S", "4i", 0.4012, 0, 0.7282]]}}, "values": {"formation_energy_eV_per_atom": -0.474, "energy_above_hull_meV_per_atom": 85, "cohesive_energy_eV_per_atom": 3.69, "band_gap_eV": 0.0, "states_at_fermi_level_per_eV_per_atom": 0.13, "unenhanced_sommerfeld_coefficient_mJ_per_K2_per_mol_of_atoms": 0.3, "density_g_per_cm3": 3.31, "volume_Å3_per_atom": 17.9, "magnetic_order": "antiferromagnetic", "kind_of_order_is_decided_in_this_method": true, "net_moment_μB_per_formula_unit": 0.0, "dimensions_of_bonding": 2, "is_polar": false, "nearest_neighbours_Å": {"P–S": 2.26, "Mn–S": 2.29}, "neighbours": {"Mn": "6 S (2 at 2.29 and 4 at 2.31 Å) [MnS₆ octahedron, angles 87 to 93°]", "P": "6 S (2 at 2.26 and 4 at 2.31 Å)", "S1": "1 Mn at 2.29 Å and 2 P at 2.31 Å", "S2": "1 P at 2.26 Å and 2 Mn at 2.31 Å"}, "shortest_distances_of_other_pairs_Å": {"Mn–Mn": 3.29}, "lowest_mixture_of_other_formulas": [{"formula": "MnPS3", "space_group": "C2/m", "share_of_atoms": 0.833, "formation_energy_eV_per_atom": -0.671, "structure_is_from": "the Materials Project"}, {"formula": "S", "share_of_atoms": 0.167}], "energy_above_that_mixture_meV_per_atom": 85}, "notes_on_the_results": {"notes": ["Through its 6 S, Mn shares edges with 2 Mn and 4 P. Through its 6 S, P shares edges with 4 Mn and 2 P.", "The strongest bonds, judged by their lengths, form layers, and the shortest contact between those is S–S at 3.63 Å.", "The formation energy is relative to antiferromagnetic δ-Mn (lower in r²SCAN+rVV10 than its usual form), black P (measured enthalpies usually start from red P or else from white P, which lies higher) and orthorhombic S₈.", "Another structure of this formula, one built by analogy in space group C2/m too but 16% larger in volume, lies 67 meV per atom below the crystal. That structure has a formation energy of −0.541 eV per atom and 20.7 Å³ per atom, and is listed with 12 atoms in its primitive cell. On its own mesh of k-points, that structure's gap is zero in r²SCAN+rVV10 (a full calculation may find another magnetic order, and a gap that differs by about 1 eV).", "It has no gap, as the valence and conduction bands overlap, by at least 0.26 eV."]}, "run_times": {"relaxation_and_ground_state": ["The learned potential PET-OMat, first guess at the structure, which DFT may not use (6 atoms): 7 s on 4 vCPUs (AMD EPYC).", "r²SCAN+rVV10 single point, 4 runs (6 atoms): from 8 s (80 k-points, spin-polarised) to 14 s (240 k-points, spin-polarised, light settings) on 4 vCPUs (AMD EPYC), summing to 47 s.", "r²SCAN+rVV10 single point, 21 runs (spin-polarised, light settings): from 5 s (12 atoms, 144 k-points) to 17 s (24 atoms, 100 k-points) on 16 vCPUs (AMD EPYC), summing to 2.9 min.", "r²SCAN+rVV10 relaxation, 7 runs (spin-polarised): from 12 s (6 atoms, 384 k-points, 5 steps) to 41 s (12 atoms, 8×8×8 k-mesh, 4 steps) on 16 vCPUs (AMD EPYC), summing to 2.7 min.", "r²SCAN+rVV10 single point with band energies, 3 runs (12 atoms, 400 k-points, spin-polarised): from 8 s (bands at 16 k-points) to 28 s (bands at 256 k-points) on 16 vCPUs (AMD EPYC), summing to 48 s.", "Together these used 1.8 vCPU-hours."]}}